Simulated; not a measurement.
{"formula": "BaPd(IO3)4", "space_group": "P1", "property": "the band gap in LAK, TASK, mTASK or HLE17, semilocal stand-ins for a hybrid", "method": {"name": "a meta-GGA made for gaps, starting from the crystal as relaxed in r²SCAN", "program": "VASP 6.6.1", "settings": {"functional": "mTASK"}, "run_in": "mTASK", "in_general": "Each meta-GGA is self-consistent on the ground state's structure and magnetic order, without spin–orbit coupling. Against measured gaps, our mean signed errors for s–p semiconductors and for insulators over 4.5 eV were: TASK +0.1 and −0.5 eV, mTASK +0.4 and +0.5, LAK −0.2 and −2.4, HLE17 −0.3 and −1.7, and r²SCAN −0.6 and −2.5. All were low for oxides with empty d shells, and TASK averaged −0.7 in oxides and fluorides. VASP gives the levels, and our own scripts find the band edges. Any check in GPAW calls Libxc through a wrapper of our own for LAK and HLE17, and makes some of its PAW files afresh."}, "structure": {"cell": {"a": 5.835, "b": 7.374, "c": 8.109, "alpha": 105.35, "beta": 94.36, "gamma": 112.66}, "sites": [["Ba", "1a", 0.0008, 0.0003, 0.0003], ["Pd", "1a", 0.2191, 0.9977, 0.4747], ["I", "1a", 0.3011, 0.6928, 0.6898], ["I", "1a", 0.3075, 0.6432, 0.1739], ["I", "1a", 0.6111, 0.3441, 0.848], ["I", "1a", 0.6823, 0.308, 0.3425], ["O", "1a", 0.0326, 0.3955, 0.0943], ["O", "1a", 0.0801, 0.7809, 0.5928], ["O", "1a", 0.111, 0.7894, 0.2356], ["O", "1a", 0.1692, 0.697, 0.8862], ["O", "1a", 0.2919, 0.2109, 0.7066], ["O", "1a", 0.3401, 0.2131, 0.3528], ["O", "1a", 0.424, 0.6436, 0.3865], ["O", "1a", 0.483, 0.3109, 0.0417], ["O", "1a", 0.5765, 0.9396, 0.774], ["O", "1a", 0.6306, 0.6018, 0.8781], ["O", "1a", 0.688, 0.0639, 0.2283], ["O", "1a", 0.8121, 0.3393, 0.5637]], "relaxed_in": "r²SCAN", "starting_structure": "a measured one from the Crystallography Open Database"}, "values": {"band_gap_in_mTASK_in_eV": 2.73, "excess_of_the_least_direct_gap_over_the_band_gap_in_mTASK_in_eV": 0.05}, "notes_on_the_results": {"notes": ["Band gap in mTASK, by VASP, on the structure that r²SCAN gave: 2.73 eV, indirect, from the zone-boundary point k = (0, 0, 0.5) to the zone-boundary point k = (0.5, 0, −0.5). The least direct gap is 2.79 eV, at the zone-boundary point k = (0.5, 0, −0.5). Here k is in the reciprocal axes of the conventional cell.", "Band gap in r²SCAN itself, by our DFT code in the ground state: 2.35 eV, indirect, from the zone-boundary point k = (0, 0, 0.5) to the zone-boundary point k = (0.5, 0, −0.5)."]}, "run_times": {"this_calculation": ["VASP, mTASK ground state and band-edge search (18 atoms, 36 k-points): 15 min on 16 vCPUs (AMD EPYC)."]}}